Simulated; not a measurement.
{"formula": "K2NaFeH6", "space_group": "C2/c", "property": "refractive index and optical absorption", "method": {"name": "r²SCAN by independent particles, moved to HSE06's gap, without excitons, local fields, phonons or spin–orbit coupling", "program": "dft", "known_error": "We have no test on magnets, and in our tests on 54 other crystals with direct gaps over 1.2 eV, it missed the refractive index measured below the gap by 3% on average."}, "notes": ["HSE06 can open a false gap in a magnetic chalcogenide, pnictide or intermetallic compound of V, Cr, Fe, Co or Ni that is really a metal, or make a real gap far too wide: in one of our tests three times the measured one.", "The onsets share the error of HSE06's gap. In our tests on 44 magnetic insulators of 3d metals, HSE06 missed the measured gap, mostly an edge of absorption, by 0.7 eV on average, and was usually too wide.", "The remaining notes are on the crystal's structure and ground state.", "r²SCAN can choose the wrong magnetic order, or give one to a crystal that really has none."], "caution": "Some of these results are doubtful; see the notes after them.", "structure": {"cell": {"a": 7.915, "b": 7.913, "c": 7.914, "beta": 90.37}, "sites": [["K", "4e", 0, 0.0006, 0.25], ["K", "4e", 0, 0.5005, 0.25], ["Na", "4c", 0.25, 0.25, 0], ["Fe", "4d", 0.25, 0.25, 0.5], ["H", "8f", 0.0453, 0.2541, 0.504], ["H", "8f", 0.2457, 0.2447, 0.7046], ["H", "8f", 0.2459, 0.4547, 0.4955]], "relaxed_in": "r²SCAN", "starting_structure": "a calculated one from the Open Quantum Materials Database"}, "values": {"refractive_index_at_long_wavelengths": 1.74, "electronic_permittivity": 3.02, "refractive_index_at_589_nm": 1.78, "abbe_number": 26, "onset_of_direct_absorption_at_1_per_μm_eV": 3.29, "onset_above_band_gap_eV": 0.11, "onset_of_direct_absorption_at_10_per_μm_eV": 5.53, "direct_absorption_at_589_nm_per_μm": 0, "efficiency_of_an_ideal_solar_cell_0.5_μm_thick_by_direct_absorption_percent": 1.5}, "ground_state": {"method": "r²SCAN", "program": "dft", "energy_above_hull_meV_per_atom": 0, "magnetic_order": "antiferromagnetic"}, "notes_on_the_results": {"notes": ["Every transition is moved up by 1.81 eV, which makes the least direct gap 3.19 eV, as in HSE06. That is also its band gap. The calculated cell, of 40 atoms, is nearly 2 copies of a smaller one, whose bands it folds together, so the least direct gap here may be an indirect gap of that smaller cell.", "The transition across r²SCAN's least direct gap is forbidden or nearly so: its Kane energy 2|p|²/m is under 0.01 eV. The first transition at that point whose mean Kane energy is 1 eV or more lies 2.42 eV higher.", "Some polarisation reaches 1 per μm at 3.29 eV, and at 3.68 eV all of them do, a spread of 0.40 eV. The first polarisation lies along c and the last at 15° from c, 16° apart. In between, the strongest absorption falls back to 0.40 per μm, at 3.40 eV.", "Up to 10 eV, the mean ε₂, smoothed by 0.1 eV, has peaks of 0.17 at 4.0 eV, 5.6 at 6.7 eV and 3.9 at 9.2 eV.", "Sunlight (AM1.5G) offers 1.1 mA/cm² above the band gap of 3.19 eV, of which a film 500 nm thick on a mirror, with no reflection at its front, absorbs 0.6. With only the radiative loss of a perfect absorber with that gap, a film's efficiency would be 1.5%. That is as uncertain as the absorption near the edge.", "The shift exceeds the gap that it corrects, so the strength of the absorption near the edge is uncertain. Where that absorption is strong, the index is uncertain too, even at long wavelengths. In a magnet one shift for all transitions is crude, and those within an ion's own shell, which colour many such crystals, are missing.", "The remaining notes are on the crystal's structure and ground state.", "The crystal's structure is within 0.1 Å of space group Fm-3m.", "Without a U, the gap in r²SCAN of a compound with moments on an open d shell can be several times too narrow."]}, "run_times": {"this_property": ["HSE06 single point with band energies (40 atoms, 3×3×3 k-mesh, bands at 7 k-points, spin-polarised): 2.2 min on 16 vCPUs (Intel Xeon).", "r²SCAN single point with independent-particle optics (40 atoms, 96 k-points, 48-point k-mesh for the optics, 229 bands, k·p interpolation between the k-points, spin-polarised): 4.3 min on 16 vCPUs (Intel Xeon).", "r²SCAN single point with independent-particle optics (40 atoms, 96 k-points, 1 k-point for the optics, 70 empty bands, spin-polarised): 87 s on 16 vCPUs (Intel Xeon).", "Together these used 2.1 vCPU-hours."]}}